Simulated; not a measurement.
{"series": "Au in place of B at the dislocations of BP", "what_changes": "the dislocation", "about": "These values are gathered from the members' own records, and the series may have further members that aren't given here. A pair of members is compared in the methods that have both. The methods disagree on it if two put it in opposite orders, each by more than any stated margin, and it's otherwise too close to tell if one is within that margin. Signs are counted likewise. A percentage is null where the mean size is within the margin. Agreement between methods doesn't show that they're right.", "quantities": [{"quantity": "the binding energy at the best place found, with the Fermi level at mid-gap unless a note says otherwise, in eV (positive for attraction)", "methods_and_checks": ["Plane-wave PAW DFT, on periodic arrays of dislocations 1 to 4 nm apart. r²SCAN relaxed the structures, and the other methods are single points. This kind of calculation missed its small check against measurements. In Si, r²SCAN binds neutral O 44% and neutral B 90% more strongly than measured, and neutral Au 53% more weakly, though measurements average over sites. A weaker check of sites, mostly against images of nitride alloys, passed with 9 of 10: in eight cases in GaN, AlN and diamond (four from one experiment) r²SCAN puts the solute on the observed side of the core, as its size alone would, and in GaN it picks the dislocation that gathers more Al, but not the one that gathers more Mg. Binding energies in other hosts, and the charge levels, are unchecked."], "members": [{"member": "30° Shockley partial (B core)", "r²SCAN": 2.19, "HSE06": 2.26, "dielectric-dependent r²SCAN hybrid": 2.26}, {"member": "30° Shockley partial (P core)", "r²SCAN": 2.37, "HSE06": 2.46, "dielectric-dependent r²SCAN hybrid": 2.47}], "agreement": {"margin": 0.03, "all methods": {"on_each_member's_sign": {"agree": 2, "disagree": 0}, "on_each_pair's_order": {"agree": 1, "disagree": 0}}, "HSE06 against r²SCAN": {"on_each_member's_sign": {"agree": 2, "disagree": 0}, "on_each_pair's_order": {"agree": 1, "disagree": 0}, "mean_difference": 0.08, "mean_absolute_difference_as_percent_of_the_mean_size": 3.5, "mean_absolute_difference_in_changes_between_members_as_percent_of_their_mean_size": 11.1}, "dielectric-dependent r²SCAN hybrid against r²SCAN": {"on_each_member's_sign": {"agree": 2, "disagree": 0}, "on_each_pair's_order": {"agree": 1, "disagree": 0}, "mean_difference": 0.085, "mean_absolute_difference_as_percent_of_the_mean_size": 3.7, "mean_absolute_difference_in_changes_between_members_as_percent_of_their_mean_size": 16.7}}}]}